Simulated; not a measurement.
{"formula": "KMg(NH)(NH2)", "space_group": "Pnma", "property": "infrared spectrum", "method": {"name": "r²SCAN, from the harmonic vibrations at Γ and the Born charges", "program": "dft", "known_error": "In our tests of r²SCAN on 200 measured infrared and Raman lines of 41 crystals, half of the frequencies were within 1.6% and nine in ten within 7%, soft ones worst, but no intensity was compared with a measurement."}, "notes": ["By symmetry, the optical modes are 13Ag + 8B1g + 13B2g + 8B3g, seen in Raman spectra alone; 12B1u + 7B2u + 12B3u, seen in infrared spectra alone; and 8Au, seen in neither.", "Only a few kinds of bond are examined in naming a mode's motion, so it may also stretch others.", "The lines are at their harmonic, transverse frequencies. Stability away from Γ wasn't calculated. Intensities are areas, averaged over directions and for a mole of the formula as it's written. A relative one has the largest as 100, and is null where symmetry forbids the line. Brackets give the direction of the field that is absorbed. Only the main shares of the kinetic energy are given.", "Harmonic stretches of bonds to H lie several per cent above the real ones.", "The remaining notes are on the crystal's structure and ground state.", "The gap in r²SCAN is typically 20 to 30% too narrow, by our tests."], "structure": {"cell": {"a": 9.433, "b": 3.649, "c": 9.788}, "sites": [["K", "4c", 0.2372, 0.25, 0.1713], ["Mg", "4c", 0.4617, 0.25, 0.896], ["N", "4c", 0.0068, 0.25, 0.8106], ["N", "4c", 0.1245, 0.25, 0.4586], ["H", "4c", 0.2328, 0.25, 0.4602], ["H", "8d", 0.0428, 0.0328, 0.8657]], "relaxed_in": "r²SCAN", "starting_structure": "a measured one, of the deuterated compound, from the Crystallography Open Database"}, "values": {"infrared_active_lines": 31, "strongest_line_cm-1": 497, "its_intensity_km_per_mol": 477, "total_intensity_km_per_mol": 2075, "highest_polar_longitudinal_frequency_cm-1": 3511, "lines": [{"frequency_cm-1": 34, "symmetry": "Ag", "relative_intensity": null, "raman_active": true, "kinetic_energy": "K 82%"}, {"frequency_cm-1": 70, "symmetry": "B3u (∥ a)", "relative_intensity": 8, "raman_active": false, "kinetic_energy": "K 79%"}, {"frequency_cm-1": 78, "symmetry": "Au", "relative_intensity": null, "raman_active": false, "kinetic_energy": "K 51%, N 28%, Mg 16%"}, {"frequency_cm-1": 80, "symmetry": "B3g", "relative_intensity": null, "raman_active": true, "kinetic_energy": "K 84%"}, {"frequency_cm-1": 81, "symmetry": "B1g", "relative_intensity": null, "raman_active": true, "kinetic_energy": "K 85%"}, {"frequency_cm-1": 87, "symmetry": "Au", "relative_intensity": null, "raman_active": false, "kinetic_energy": "K 37%, Mg 36%, N 23%"}, {"frequency_cm-1": 92, "symmetry": "B1u (∥ c)", "relative_intensity": 3, "raman_active": false, "kinetic_energy": "K 77%"}, {"frequency_cm-1": 102, "symmetry": "B3u (∥ a)", "relative_intensity": 0, "raman_active": false, "kinetic_energy": "N 52%, Mg 41%"}, {"frequency_cm-1": 103, "symmetry": "B2g", "relative_intensity": null, "raman_active": true, "kinetic_energy": "K 70%, N 27%"}, {"frequency_cm-1": 116, "symmetry": "B2u (∥ b)", "relative_intensity": 9, "raman_active": false, "kinetic_energy": "K 50%, Mg 29%, N 17%"}, {"frequency_cm-1": 122, "symmetry": "B1u (∥ c)", "relative_intensity": 0, "raman_active": false, "kinetic_energy": "Mg 55%, N 41%"}, {"frequency_cm-1": 122, "symmetry": "Ag", "relative_intensity": null, "raman_active": true, "kinetic_energy": "K 75%, N 21%"}, {"frequency_cm-1": 125, "symmetry": "B2g", "relative_intensity": null, "raman_active": true, "kinetic_energy": "K 52%, N 35%"}, {"frequency_cm-1": 140, "symmetry": "B1g", "relative_intensity": null, "raman_active": true, "kinetic_energy": "N 58%, H 25%", "motion": "shifts NH₂ groups"}, {"frequency_cm-1": 144, "symmetry": "B2u (∥ b)", "relative_intensity": 4, "raman_active": false, "kinetic_energy": "N 53%, H 35%", "motion": "shifts NH₂ groups"}, {"frequency_cm-1": 144, "symmetry": "Ag", "relative_intensity": null, "raman_active": true, "kinetic_energy": "N 58%, K 36%"}, {"frequency_cm-1": 147, "symmetry": "B3g", "relative_intensity": null, "raman_active": true, "kinetic_energy": "N 57%, H 26%, K 16%", "motion": "shifts NH₂ groups"}, {"frequency_cm-1": 147, "symmetry": "Au", "relative_intensity": null, "raman_active": false, "kinetic_energy": "N 48%, H 34%", "motion": "shifts NH₂ groups"}, {"frequency_cm-1": 158, "symmetry": "B1u (∥ c)", "relative_intensity": 15, "raman_active": false, "kinetic_energy": "K 69%, N 20%"}, {"frequency_cm-1": 159, "symmetry": "B3u (∥ a)", "relative_intensity": 29, "raman_active": false, "kinetic_energy": "K 51%, N 45%"}, {"frequency_cm-1": 171, "symmetry": "B2g", "relative_intensity": null, "raman_active": true, "kinetic_energy": "K 72%, N 20%"}, {"frequency_cm-1": 178, "symmetry": "B3u (∥ a)", "relative_intensity": 0, "raman_active": false, "kinetic_energy": "N 55%, K 21%, Mg 21%"}, {"frequency_cm-1": 191, "symmetry": "B1u (∥ c)", "relative_intensity": 1, "raman_active": false, "kinetic_energy": "N 84%", "motion": "shifts NH₂ groups"}, {"frequency_cm-1": 208, "symmetry": "Ag", "relative_intensity": null, "raman_active": true, "kinetic_energy": "N 49%, Mg 43%"}, {"frequency_cm-1": 214, "symmetry": "B2g", "relative_intensity": null, "raman_active": true, "kinetic_energy": "N 54%, Mg 37%"}, {"frequency_cm-1": 230, "symmetry": "B3g", "relative_intensity": null, "raman_active": true, "kinetic_energy": "Mg 47%, N 35%, H 18%"}, {"frequency_cm-1": 234, "symmetry": "B1g", "relative_intensity": null, "raman_active": true, "kinetic_energy": "Mg 48%, N 34%, H 18%"}, {"frequency_cm-1": 265, "symmetry": "Au", "relative_intensity": null, "raman_active": false, "kinetic_energy": "H 98%", "motion": "turns NH₂ groups"}, {"frequency_cm-1": 273, "symmetry": "B2u (∥ b)", "relative_intensity": 2, "raman_active": false, "kinetic_energy": "H 98%", "motion": "turns NH₂ groups"}, {"frequency_cm-1": 299, "symmetry": "B3g", "relative_intensity": null, "raman_active": true, "kinetic_energy": "H 87%", "motion": "turns NH₂ groups"}, {"frequency_cm-1": 299, "symmetry": "B1g", "relative_intensity": null, "raman_active": true, "kinetic_energy": "H 87%", "motion": "turns NH₂ groups"}, {"frequency_cm-1": 305, "symmetry": "Ag", "relative_intensity": null, "raman_active": true, "kinetic_energy": "N 49%, Mg 43%"}, {"frequency_cm-1": 314, "symmetry": "B2g", "relative_intensity": null, "raman_active": true, "kinetic_energy": "Mg 56%, N 35%"}, {"frequency_cm-1": 351, "symmetry": "Ag", "relative_intensity": null, "raman_active": true, "kinetic_energy": "N 60%, Mg 40%", "motion": "shifts NH groups"}, {"frequency_cm-1": 360, "symmetry": "B2g", "relative_intensity": null, "raman_active": true, "kinetic_energy": "N 70%, Mg 27%", "motion": "shifts NH groups"}, {"frequency_cm-1": 367, "symmetry": "Au", "relative_intensity": null, "raman_active": false, "kinetic_energy": "H 68%, N 30%", "motion": "turns NH₂ groups"}, {"frequency_cm-1": 367, "symmetry": "B2u (∥ b)", "relative_intensity": 11, "raman_active": false, "kinetic_energy": "H 67%, N 31%", "motion": "turns NH₂ groups"}, {"frequency_cm-1": 390, "symmetry": "B1u (∥ c)", "relative_intensity": 2, "raman_active": false, "kinetic_energy": "N 93%"}, {"frequency_cm-1": 391, "symmetry": "B3g", "relative_intensity": null, "raman_active": true, "kinetic_energy": "H 71%, N 26%", "motion": "turns NH₂ groups"}, {"frequency_cm-1": 392, "symmetry": "B1g", "relative_intensity": null, "raman_active": true, "kinetic_energy": "H 72%, N 25%", "motion": "turns NH₂ groups"}, {"frequency_cm-1": 399, "symmetry": "B3u (∥ a)", "relative_intensity": 0, "raman_active": false, "kinetic_energy": "N 91%"}, {"frequency_cm-1": 441, "symmetry": "B3u (∥ a)", "relative_intensity": 54, "raman_active": false, "kinetic_energy": "H 53%, N 25%, Mg 21%"}, {"frequency_cm-1": 451, "symmetry": "B1u (∥ c)", "relative_intensity": 25, "raman_active": false, "kinetic_energy": "H 71%", "motion": "turns NH₂ groups"}, {"frequency_cm-1": 472, "symmetry": "B1u (∥ c)", "relative_intensity": 63, "raman_active": false, "kinetic_energy": "Mg 52%, N 40%", "motion": "stretches Mg–N"}, {"frequency_cm-1": 484, "symmetry": "Ag", "relative_intensity": null, "raman_active": true, "kinetic_energy": "N 86%", "motion": "shifts NH groups"}, {"frequency_cm-1": 489, "symmetry": "B2g", "relative_intensity": null, "raman_active": true, "kinetic_energy": "N 89%", "motion": "shifts NH groups"}, {"frequency_cm-1": 492, "symmetry": "B1g", "relative_intensity": null, "raman_active": true, "kinetic_energy": "N 53%, Mg 45%", "motion": "stretches Mg–N"}, {"frequency_cm-1": 492, "symmetry": "B3g", "relative_intensity": null, "raman_active": true, "kinetic_energy": "N 53%, Mg 45%", "motion": "stretches Mg–N"}, {"frequency_cm-1": 497, "symmetry": "B2u (∥ b)", "relative_intensity": 100, "raman_active": false, "kinetic_energy": "N 60%, Mg 39%", "motion": "shifts NH groups"}, {"frequency_cm-1": 497, "symmetry": "Au", "relative_intensity": null, "raman_active": false, "kinetic_energy": "N 60%, Mg 38%", "motion": "shifts NH groups"}, {"frequency_cm-1": 498, "symmetry": "Ag", "relative_intensity": null, "raman_active": true, "kinetic_energy": "Mg 60%, N 29%", "motion": "stretches Mg–N"}, {"frequency_cm-1": 498, "symmetry": "B3u (∥ a)", "relative_intensity": 27, "raman_active": false, "kinetic_energy": "Mg 51%, N 34%", "motion": "stretches Mg–N"}, {"frequency_cm-1": 528, "symmetry": "B2g", "relative_intensity": null, "raman_active": true, "kinetic_energy": "Mg 54%, N 38%", "motion": "stretches Mg–N"}, {"frequency_cm-1": 532, "symmetry": "B3u (∥ a)", "relative_intensity": 4, "raman_active": false, "kinetic_energy": "H 39%, N 33%, Mg 26%", "motion": "stretches Mg–N"}, {"frequency_cm-1": 551, "symmetry": "Ag", "relative_intensity": null, "raman_active": true, "kinetic_energy": "H 81%, N 16%", "motion": "turns NH₂ groups"}, {"frequency_cm-1": 552, "symmetry": "B2g", "relative_intensity": null, "raman_active": true, "kinetic_energy": "H 93%", "motion": "turns NH₂ groups"}, {"frequency_cm-1": 563, "symmetry": "B1u (∥ c)", "relative_intensity": 0, "raman_active": false, "kinetic_energy": "N 41%, Mg 31%, H 28%", "motion": "stretches Mg–N"}, {"frequency_cm-1": 575, "symmetry": "B2u (∥ b)", "relative_intensity": 16, "raman_active": false, "kinetic_energy": "H 98%", "motion": "turns NH groups"}, {"frequency_cm-1": 576, "symmetry": "Au", "relative_intensity": null, "raman_active": false, "kinetic_energy": "H 98%", "motion": "turns NH groups"}, {"frequency_cm-1": 633, "symmetry": "B3g", "relative_intensity": null, "raman_active": true, "kinetic_energy": "H 99%", "motion": "turns NH groups"}, {"frequency_cm-1": 633, "symmetry": "B1g", "relative_intensity": null, "raman_active": true, "kinetic_energy": "H 99%", "motion": "turns NH groups"}, {"frequency_cm-1": 651, "symmetry": "B1u (∥ c)", "relative_intensity": 18, "raman_active": false, "kinetic_energy": "H 93%", "motion": "turns NH groups"}, {"frequency_cm-1": 669, "symmetry": "Ag", "relative_intensity": null, "raman_active": true, "kinetic_energy": "H 94%", "motion": "turns NH groups"}, {"frequency_cm-1": 679, "symmetry": "B3u (∥ a)", "relative_intensity": 0, "raman_active": false, "kinetic_energy": "H 90%", "motion": "turns NH groups"}, {"frequency_cm-1": 683, "symmetry": "B2g", "relative_intensity": null, "raman_active": true, "kinetic_energy": "H 92%", "motion": "turns NH groups"}, {"frequency_cm-1": 1593, "symmetry": "B2g", "relative_intensity": null, "raman_active": true, "kinetic_energy": "H 92%", "motion": "bends NH₂ groups"}, {"frequency_cm-1": 1593, "symmetry": "Ag", "relative_intensity": null, "raman_active": true, "kinetic_energy": "H 92%", "motion": "bends NH₂ groups"}, {"frequency_cm-1": 1597, "symmetry": "B1u (∥ c)", "relative_intensity": 12, "raman_active": false, "kinetic_energy": "H 92%", "motion": "bends NH₂ groups"}, {"frequency_cm-1": 1600, "symmetry": "B3u (∥ a)", "relative_intensity": 4, "raman_active": false, "kinetic_energy": "H 92%", "motion": "bends NH₂ groups"}, {"frequency_cm-1": 3425, "symmetry": "B3u (∥ a)", "relative_intensity": 16, "raman_active": false, "kinetic_energy": "H 93%", "motion": "stretches N–H"}, {"frequency_cm-1": 3426, "symmetry": "Ag", "relative_intensity": null, "raman_active": true, "kinetic_energy": "H 93%", "motion": "stretches N–H"}, {"frequency_cm-1": 3426, "symmetry": "B2g", "relative_intensity": null, "raman_active": true, "kinetic_energy": "H 93%", "motion": "stretches N–H"}, {"frequency_cm-1": 3426, "symmetry": "B1u (∥ c)", "relative_intensity": 0, "raman_active": false, "kinetic_energy": "H 93%", "motion": "stretches N–H"}, {"frequency_cm-1": 3453, "symmetry": "B3u (∥ a)", "relative_intensity": 2, "raman_active": false, "kinetic_energy": "H 95%", "motion": "stretches N–H symmetrically"}, {"frequency_cm-1": 3454, "symmetry": "B1u (∥ c)", "relative_intensity": 6, "raman_active": false, "kinetic_energy": "H 95%", "motion": "stretches N–H symmetrically"}, {"frequency_cm-1": 3454, "symmetry": "Ag", "relative_intensity": null, "raman_active": true, "kinetic_energy": "H 95%", "motion": "stretches N–H symmetrically"}, {"frequency_cm-1": 3455, "symmetry": "B2g", "relative_intensity": null, "raman_active": true, "kinetic_energy": "H 95%", "motion": "stretches N–H symmetrically"}, {"frequency_cm-1": 3511, "symmetry": "Au", "relative_intensity": null, "raman_active": false, "kinetic_energy": "H 92%", "motion": "stretches N–H antisymmetrically"}, {"frequency_cm-1": 3511, "symmetry": "B2u (∥ b)", "relative_intensity": 3, "raman_active": false, "kinetic_energy": "H 92%", "motion": "stretches N–H antisymmetrically"}, {"frequency_cm-1": 3513, "symmetry": "B1g", "relative_intensity": null, "raman_active": true, "kinetic_energy": "H 92%", "motion": "stretches N–H antisymmetrically"}, {"frequency_cm-1": 3513, "symmetry": "B3g", "relative_intensity": null, "raman_active": true, "kinetic_energy": "H 92%", "motion": "stretches N–H antisymmetrically"}]}, "ground_state": {"method": "r²SCAN", "program": "dft", "energy_above_hull_meV_per_atom": 0, "magnetic_order": "none"}, "notes_on_the_results": {"notes": ["The Born charges, as means over directions and each element's atoms, are 1.09 for K, 1.63 for Mg, −1.48 for N and 0.08 for H. A line's dipole needn't follow from the mean Born charges, since their principal values run from −2.11 to −0.97 for N and from −0.38 to 0.31 for H."]}, "run_times": {"this_property": ["r²SCAN DFPT Γ-point phonons, permittivity and Born charges with their ground state (28 atoms, 40 k-points, further k-points of its own for the field's response): 40 s on 16 vCPUs (AMD EPYC)."]}}